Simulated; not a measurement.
{"formula": "BaSe2S", "space_group": "Cc", "property": "relaxed structure and formation energy", "method": {"name": "r²SCAN+rVV10", "program": "dft"}, "notes": ["A learned potential took the relaxation's first steps, and DFT finished it. No distortion of lower symmetry was looked for, except any that an order of spins or orbitals brings, so the crystal may be unstable against one.", "The hull is built from a list of measured and predicted phases of these elements, in the same method. Most of those were relaxed by a learned potential and then loosely by DFT, which in a few left the potential's cell as it was.", "A label such as Se1 counts that element's sites, in the structure's order.", "The formation energy is relative to bcc Ba, trigonal Se and orthorhombic S₈.", "The gap in r²SCAN+rVV10 is typically 20 to 30% too narrow, by our tests."], "structure": {"cell": {"a": 11.148, "b": 5.793, "c": 8.351, "beta": 104.11}, "sites": [["Ba", "4a", 0, 0.1491, 0], ["Se", "4a", 0.1007, 0.3601, 0.6803], ["Se", "4a", 0.4052, 0.1466, 0.8197], ["S", "4a", 0.2477, 0.1629, 0.5893]], "relaxed_in": "r²SCAN+rVV10", "before_relaxation": {"source": "a calculated one from the Alexandria database", "space_group": "Cc", "cell": {"a": 11.214, "b": 5.838, "c": 8.649, "beta": 102.81}, "sites": [["Ba", "4a", 0, 0.1497, 0], ["Se", "4a", 0.0949, 0.3583, 0.6793], ["Se", "4a", 0.4042, 0.1469, 0.8157], ["S", "4a", 0.2484, 0.1632, 0.596]]}}, "values": {"formation_energy_eV_per_atom": -1.111, "energy_above_hull_meV_per_atom": 178, "cohesive_energy_eV_per_atom": 3.79, "band_gap_eV": 1.9, "gap_is_direct": false, "least_direct_gap_eV": 2.26, "density_g_per_cm3": 4.16, "volume_Å3_per_atom": 32.69, "magnetic_order": "none", "dimensions_of_bonding": 3, "is_polar": true, "nearest_neighbours_Å": {"Se–S": 2.27, "Ba–S": 3.23}, "neighbours": {"Ba": "2 S at 3.23 and 3.27 Å and 6 Se at 3.28 to 3.38 Å", "Se1": "1 S at 2.27 Å and 3 Ba (1 at 3.28, 1 at 3.37 and 1 at 3.38 Å)", "Se2": "1 S at 2.27 Å and 3 Ba (1 at 3.30, 1 at 3.32 and 1 at 3.33 Å)", "S": "2 Se at 2.27 Å (102° apart) and 2 Ba at 3.23 and 3.27 Å"}, "lowest_mixture_of_other_formulas": [{"formula": "BaSe3", "space_group": "P-42_1m", "share_of_atoms": 0.5, "formation_energy_eV_per_atom": -1.266, "structure_is_from": "the Materials Project"}, {"formula": "BaSeS2", "space_group": "P-42_1m", "share_of_atoms": 0.5, "formation_energy_eV_per_atom": -1.312, "structure_is_from": "OQMD"}], "energy_above_that_mixture_meV_per_atom": 178}, "notes_on_the_results": {"notes": ["Another structure of this formula, one from OQMD in space group P-42_1m, lies 126 meV per atom below the crystal. That structure has a formation energy of −1.237 eV per atom and 27.4 Å³ per atom, and is listed with 8 atoms in its primitive cell. On its own mesh of k-points, that structure's gap is 1.3 eV in r²SCAN+rVV10.", "No moments survive from a start with parallel spins.", "The band gap is indirect, from the zone-boundary point k = (0.5, 0.5, −0.5) to the zone-boundary point k = (1, 0, 0). The least direct gap lies at the zone-boundary point k = (1, 0, 0). Here k is in the reciprocal axes of the conventional cell."], "on_the_method": {"known_error": "On compounds with a large volume per atom in our tests, it missed measured formation enthalpies by 0.06 eV per atom and volumes by 1.7% on average. Its competing phases and elements may have used any of our builds. Put on one zero, their energies agreed within 0.13 meV per atom in nine of ten, but about one magnetic run in fifty ended in another state."}}, "run_times": {"relaxation_and_ground_state": ["The learned potential PET-MAD, first guess at the structure, which DFT may not use (8 atoms): 9 s on 4 vCPUs (Intel Xeon).", "r²SCAN+rVV10 single point, 2 runs (8 atoms): 21 s (180 k-points) and 27 s (30 k-points, spin-polarised) on 4 vCPUs (Intel Xeon).", "r²SCAN+rVV10 relaxation (8 atoms, 30 k-points, 7 steps): 37 s on 4 vCPUs (Intel Xeon).", "r²SCAN+rVV10 single point with band energies (8 atoms, 45 k-points, bands at 86 k-points): 12 s on 16 vCPUs (Intel Xeon).", "r²SCAN+rVV10 single point with band energies (8 atoms, 45 k-points, bands at 27 k-points): 13 s on 4 vCPUs (Intel Xeon).", "Together these used 10 vCPU-minutes."]}}